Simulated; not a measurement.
{"formula": "Sr8Ag2Si", "space_group": "Cm", "property": "electric field gradients and quadrupole couplings", "method": {"name": "r²SCAN", "program": "dft", "known_error": "In our tests on 74 crystals, 83 quadrupole couplings of various elements lay typically 10% from the measured ones, and within 25% four times in five, though small ones can be far off."}, "notes": ["The gradients are for atoms at rest. Vzz is the tensor's principal value of largest size. A coupling is the size of eQVzz/h, for the isotope's tabulated quadrupole moment Q (Stone, IAEA, INDC(NDS)-0833, 2021). A site's number counts its element's sites in the structure's order."], "caution": "Some of these results are doubtful; see the notes after them.", "structure": {"cell": {"a": 9.487, "b": 14.321, "c": 7.308, "beta": 111.78}, "sites": [["Sr", "2a", 0, 0, 0], ["Sr", "2a", 0.311, 0, 0.6297], ["Sr", "4b", 0.1425, 0.3067, 0.7848], ["Sr", "4b", 0.3646, 0.372, 0.3939], ["Sr", "4b", 0.4407, 0.1332, 0.1746], ["Ag", "4b", 0.1749, 0.1848, 0.3474], ["Si", "2a", 0.6524, 0, 0.0258]], "relaxed_in": "r²SCAN", "starting_structure": "a calculated one from the Alexandria database"}, "values": {"sites": {"Sr1": {"Vzz_1e21_V_per_m2": -2.57, "asymmetry": 0.31, "Vzz_axis": "along a (towards a neighbouring Si)", "isotope": "87Sr", "quadrupole_coupling_size_MHz": 19.0, "highest_NQR_line_MHz": 3.13}, "Sr2": {"Vzz_1e21_V_per_m2": -4.63, "asymmetry": 0.35, "Vzz_axis": "towards a neighbouring Si", "isotope": "87Sr", "quadrupole_coupling_size_MHz": 34.2, "highest_NQR_line_MHz": 5.64}, "Sr3": {"Vzz_1e21_V_per_m2": -6.91, "asymmetry": 0.21, "Vzz_axis": "at 14° to its shortest bond (to Si)", "isotope": "87Sr", "quadrupole_coupling_size_MHz": 50.9, "highest_NQR_line_MHz": 8.46}, "Sr4": {"Vzz_1e21_V_per_m2": -3.93, "asymmetry": 0.51, "Vzz_axis": "towards a neighbouring Si", "isotope": "87Sr", "quadrupole_coupling_size_MHz": 29.0, "highest_NQR_line_MHz": 4.72}, "Sr5": {"Vzz_1e21_V_per_m2": -7.05, "asymmetry": 0.46, "Vzz_axis": "towards a neighbouring Si", "isotope": "87Sr", "quadrupole_coupling_size_MHz": 52.0, "highest_NQR_line_MHz": 8.51}, "Ag": {"Vzz_1e21_V_per_m2": -6.81, "asymmetry": 0.91}, "Si": {"Vzz_1e21_V_per_m2": 1.03, "asymmetry": 0.37}}}, "ground_state": {"method": "r²SCAN", "program": "dft", "energy_above_hull_meV_per_atom": 103, "magnetic_order": "none", "kind_of_order_is_decided_in_this_method": false}, "notes_on_the_results": {"notes": ["At Ag and Si, a coarser mesh of k-points may change the gradient by up to a quarter, or by 0.04 × 10²¹ V/m² where it is small.", "Where the asymmetry is near 1, Vzz's sign and axis say little.", "The remaining notes are on the crystal's structure and ground state.", "A rougher run with a net moment of 1 μB held in the primitive cell lay 6.0 meV per atom lower, so a state with moments probably lies lower."]}, "run_times": {"this_property": ["r²SCAN single point with electric field gradients, 2 runs (11 atoms): 31 s (480 k-points) and 35 s (216 k-points) on 16 vCPUs."]}}